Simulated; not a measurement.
{"fragment": "O", "formula": "O", "covered_by": "PhEt*, 2 in the cell, or 1.1 a nm²", "abbreviations": {"PhEt": "ethylbenzene, C8H10"}, "face": "Mo(110)", "about": "Part of a network of reactions for the thermal atomic layer deposition of Mo on itself. The slab was cut from the crystal at rev-vdW-DF2's lattice (a = 3.149 Å), and is 6.7 Å thick, with its lowest 50% of atoms held. In rev-vdW-DF2's tests of this slab with Cl, CO and an adatom, a finer k-mesh than the energies' moved an energy of adsorption by up to 0.03 eV (1.5%), a wider cell (where the site was the same) by 0.02 eV (0.8%), and more held layers by 0.02 eV (0.9%), where the percentages are of those energies' mean size. ", "method": "Plane-wave PAW DFT in our DFT code. rev-vdW-DF2 made the structures and vibrations, from starts that learned potentials proposed, and r²SCAN+rVV10, optB88-vdW and RPBE are single points on those structures. optB88-vdW is close kin to rev-vdW-DF2, so their agreement shows little. RPBE has no dispersion, so it binds large fragments too weakly, to the slab and to each other. A star marks what is adsorbed. Energies are electronic, with no zero-point energy unless they say so. PET-MAD ran with D3 dispersion. The slab is Mo100, with its lowest 50 atoms held, in a cell of 1.75 nm² by 25 Å, with a dipole correction. Its k-mesh is 2×2 shifted for structures and 3×3 for energies, which are extrapolated from a Gaussian smearing of 0.2 eV. Each energy had a search for lower electronic states. rev-vdW-DF2's also tested for a magnet, and the other methods have spin only where it found one. In a bond or a structure the slab's atoms are marked (s) and the layer's (l), and z is from the slab's highest atom under the layer alone. Atoms count as bonded within 1.22 times the sum of their covalent radii plus 0.1 Å, and hollows of different stacking aren't told apart. Wavenumbers are with the slab held still, so by the reduced mass the stretch of a bond to one of its atoms is too low, by up to about half where that atom is much the lighter. The layer is held still too, so the stretch of a heavy atom's bond to one of its light atoms can be several times too low. The layer's copies are spectators, and whatever the equation names is added to them. Every structure has that same count, which stay whole on the slab but are arranged anew, and its energy is taken against the layer alone, as its own search arranged it, which needn't be the lowest way. What is added can squeeze the spectators into the rest of a small cell, which can cost more than on a wide face at this coverage. Only a metal atom that is added, bare or in a complex, may bond to spectators, and not if one of its ligands is their like. Any other bond to one counts as another species, and so as another step. Whether such a layer would form, or last at a process's temperature, isn't tested here.", "the_layer_alone_in_rev-vdW-DF2": {"copies_by_their_bonds": {"C to 1 Mo (×3); C to 2 Mo (×2); C to 3 Mo": 2}}, "known_errors": ["Against 9 binding energies of H, O and small molecules on Ru, Rh and Ir, derived from measurements, the mean absolute error was 0.33 eV (29% of the mean size) in rev-vdW-DF2, 0.49 (43%) in r²SCAN+rVV10, 0.33 (29%) in optB88-vdW and 0.29 (25%) in RPBE. In rev-vdW-DF2, all of them were too strong. RPBE's error is mostly that of NH₃ and two alkanes, which it binds too weakly or not at all. In rev-vdW-DF2, 7 differences between them of over 0.2 eV (0.61 on average) were 25% off, and 100% had the right sign. So rev-vdW-DF2 missed our pass mark (0.2 eV and 25%, with differences under 50% off and 85% right in sign). Trends between faces are barely tested. No measured case had a halogen, a precursor or a large ligand, or was on Mo or a compound.", "That check is of clean faces. Among spectators only two values were checked, water's binding among O on Ru and CO's barrier to burning among O on Rh (with 0.44 of a layer, against the measured 0.5), and the mean absolute error was 0.18 eV (20% of the mean size) in rev-vdW-DF2, 0.33 (37%) in r²SCAN+rVV10, 0.18 (21%) in optB88-vdW and 0.27 (30%) in RPBE. These are too few for a pass.", "A lower arrangement may exist. A fragment that is no step's reactant has seldom had such a start.", "Of 161 random states and tops on covered faces, a search twice as long from another seed found one lower by over 0.1 eV for 29 (18%), by 1.12 eV at most, and only a higher one for 25. It found one for 1 of the 2 that had none.", "In 14 random cases with no spin in the narrower cells, VASP's r²SCAN+rVV10 gave the saddles' heights over their two ends within 0.008 eV of this program's on average (1.0% of their mean size), and 0.04 eV at worst."], "search": "The learned potential PET-MAD relaxed 56 starts, and then 48 changes to the lowest. Another learned potential relaxed the lowest again. DFT relaxed 3 of the proposed structures.", "reaction": "H2O(g) → O* + H2(g)", "its_energy_eV": {"covered": {"rev-vdW-DF2": -1.85, "r²SCAN+rVV10": -1.95, "optB88-vdW": -1.94, "RPBE": -1.4, "range": "0.55 eV, 31% of their mean size (0.10 eV without RPBE)", "signs": "agree"}, "clean": {"rev-vdW-DF2": -1.82, "r²SCAN+rVV10": -1.92, "optB88-vdW": -1.91, "RPBE": -1.41}}, "rise_from_the_clean_face_eV": {"rev-vdW-DF2": -0.03, "r²SCAN+rVV10": -0.04, "optB88-vdW": -0.03, "RPBE": 0.01, "range": "0.05 eV, of values near zero (0.01 eV without RPBE)", "signs": "too near zero to tell"}, "in_rev-vdW-DF2": {"bonded": "O to 3 Mo", "bonded_on_the_clean_face": "O to 3 Mo", "bonds_to_the_slab_Å": {"O1–Mo(s)": [2.05, 2.05, 2.06]}, "bader_charge_e": -1.1, "work_function_eV": {"the_layer_alone": 3.9, "with_it": 3.9}, "wavenumbers_cm-1": "305 350 483", "to_the_nearest_spectators_Å": ["O1–H(l) 3.08", "O1–H(l) 3.61"], "structure_Å": "O1 0.00 0.00 1.09; Mo(s) 1.34 -0.94 -0.14; Mo(s) 0.32 1.65 -0.08; Mo(s) -1.46 -0.89 -0.06; H(l) 2.21 1.57 2.56; H(l) 1.84 -2.71 2.61"}, "notes": ["Some of the clean face's values are from a cell of another width."], "run_times": ["a search for a fragment's layers with the learned potential PET-MAD (226 atoms): 3,383 s on 16 vCPUs (AMD EPYC).", "anneals by molecular dynamics, and relaxations with a learned potential, and not DFT (136 atoms): 85 s on one shared H100.", "relaxations with a learned potential, and not DFT, 2 runs (136 to 137 atoms): 2 s each on one shared H100.", "rev-vdW-DF2 relaxation of a slab in our DFT code, 7 runs (136 to 137 atoms): 323 to 1,251 s each on 16 vCPUs (AMD EPYC, Intel Xeon).", "a run of our DFT code that needed more memory, 2 runs (136 to 137 atoms): 284 to 697 s each on 16 vCPUs (AMD EPYC).", "rev-vdW-DF2 single point on a slab in our DFT code, with a search for lower electronic states, 2 runs (136 to 137 atoms): 433 to 497 s each on 32 vCPUs (Intel Xeon).", "a search for a fragment's poses with the learned potential PET-MAD (101 atoms): 49 s on 16 vCPUs (AMD EPYC).", "a search for a fragment's poses among spectators with the learned potential PET-MAD (137 atoms): 375 s on 16 vCPUs (Intel Xeon).", "rev-vdW-DF2 single point on a slab in our DFT code, with a search for lower electronic states, 2 runs (136 atoms): 87 to 907 s each on 16 vCPUs (Intel Xeon).", "r²SCAN+rVV10 single point on a slab in our DFT code, with a search for lower electronic states, 2 runs (136 to 137 atoms): 457 to 464 s each on 16 vCPUs (AMD EPYC, Intel Xeon).", "optB88-vdW single point on a slab in our DFT code, with a search for lower electronic states, 2 runs (136 to 137 atoms): 118 to 138 s each on 16 vCPUs (AMD EPYC).", "RPBE single point on a slab in our DFT code, with a search for lower electronic states, 2 runs (136 to 137 atoms): 111 to 130 s each on 16 vCPUs (AMD EPYC).", "rev-vdW-DF2 force constants of an adsorbate by finite differences in our DFT code (137 atoms): 512 s on 16 vCPUs (Intel Xeon)."]}